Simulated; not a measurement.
{"series": "Wet etching by HF, with 4 further water molecules: MH₂ with two M′H₃ groups, one of which leaves", "what_changes": "the elements M and M′", "about": "These values are gathered from the members' own records, and the series may have further members that aren't given here. A pair of members is compared in the methods that have both. The methods disagree on it if two put it in opposite orders, each by more than any stated margin, and it's otherwise too close to tell if one is within that margin. Signs are counted likewise. A percentage is null where the mean size is within the margin. Agreement between methods doesn't show that they're right.", "quantities": [{"quantity": "the free-energy barrier at 25 °C, in kJ/mol, as the largest rise from the separate reactants, their complex or an intermediate", "methods_and_checks": ["Each cluster is a free molecule, whose name gives the bond that breaks after a dash, or as atoms 1 and 2 of its SMILES, and one step's rate isn't a film's etch rate. The functionals' values are def2-TZVPD single points by PySCF 2.15.1, in SMD water unless another continuum is named, on B3LYP-D4's structures, which a learned potential proposed, and with B3LYP-D4's vibrations. Any CCSD(T) is Psi4 1.11's DLPNO, with MP2's correction to the basis limit and ωB97M-V's solvation. The separate reactants are the cluster alone, and the etchant with its waters, each at 1 mol/L but for water, which is pure. Every method's barrier is along the path whose top is the lowest found by ωB97M-V, though it may start from a minimum beside that path, and every method's highest free energy is on that same path, which needn't be the lowest by the other methods. These calculations missed their check against measurements. ωB97M-V's barriers are 13 kJ/mol (17%) off on average for molecules in water, and order 49 of 53 clearly different pairs rightly, but its differences are about as far off as the measured ones are large. Against films' etch rates it's 27 kJ/mol (30%) off for Si, Ge and their compounds, and 44 (54%) too low for metals' oxides. It orders only 24 of 35 clear pairs of films rightly, and wrongly makes nitride faster than silica in dilute HF, and Ge slower than Si in H₂O₂."], "members": [{"member": "SiH₂(SiH₃)–SiH₃", "note": "Direct.", "ωB97M-V": 107.2, "PBE0-D3(BJ)": 112.5, "r²SCAN-D4": 106.0, "LC-ωPBE-D3(BJ)": 120.9, "CCSD(T)": 122.0, "ωB97M-V in C-PCM": 117.6}, {"member": "SiH₂(GeH₃)–GeH₃", "note": "Associative. Its record lists a doubt.", "ωB97M-V": 92.5, "PBE0-D3(BJ)": 101.0, "r²SCAN-D4": 94.3, "LC-ωPBE-D3(BJ)": 114.3, "ωB97M-V in C-PCM": 109.5}, {"member": "GeH₂(SiH₃)–SiH₃", "note": "Direct.", "ωB97M-V": 172.1, "PBE0-D3(BJ)": 173.2, "r²SCAN-D4": 164.9, "LC-ωPBE-D3(BJ)": 180.2, "ωB97M-V in C-PCM": 182.5}, {"member": "GeH₂(GeH₃)–GeH₃", "note": "Direct. Its record lists a doubt.", "ωB97M-V": 152.4, "PBE0-D3(BJ)": 158.8, "r²SCAN-D4": 147.5, "LC-ωPBE-D3(BJ)": 163.0, "ωB97M-V in C-PCM": 162.6}], "agreement": {"margin": 4.0, "all methods": {"on_each_member's_sign": {"agree": 4, "disagree": 0}, "on_each_pair's_order": {"agree": 6, "disagree": 0}}, "PBE0-D3(BJ) against ωB97M-V": {"on_each_member's_sign": {"agree": 4, "disagree": 0}, "on_each_pair's_order": {"agree": 6, "disagree": 0}, "mean_difference": 5.32, "mean_absolute_difference_as_percent_of_the_mean_size": 4.1, "mean_absolute_difference_in_changes_between_members_as_percent_of_their_mean_size": 8.2}, "r²SCAN-D4 against ωB97M-V": {"on_each_member's_sign": {"agree": 4, "disagree": 0}, "on_each_pair's_order": {"agree": 6, "disagree": 0}, "mean_difference": -2.88, "mean_absolute_difference_as_percent_of_the_mean_size": 2.9, "mean_absolute_difference_in_changes_between_members_as_percent_of_their_mean_size": 10.8}, "LC-ωPBE-D3(BJ) against ωB97M-V": {"on_each_member's_sign": {"agree": 4, "disagree": 0}, "on_each_pair's_order": {"agree": 6, "disagree": 0}, "mean_difference": 13.5, "mean_absolute_difference_as_percent_of_the_mean_size": 10.3, "mean_absolute_difference_in_changes_between_members_as_percent_of_their_mean_size": 15.6}, "ωB97M-V in C-PCM against ωB97M-V": {"on_each_member's_sign": {"agree": 4, "disagree": 0}, "on_each_pair's_order": {"agree": 6, "disagree": 0}, "mean_difference": 12.0, "mean_absolute_difference_as_percent_of_the_mean_size": 9.2, "mean_absolute_difference_in_changes_between_members_as_percent_of_their_mean_size": 7.2}}}, {"quantity": "the path's highest free energy above the separate reactants at 25 °C, in kJ/mol", "methods_and_checks": ["Each cluster is a free molecule, whose name gives the bond that breaks after a dash, or as atoms 1 and 2 of its SMILES, and one step's rate isn't a film's etch rate. The functionals' values are def2-TZVPD single points by PySCF 2.15.1, in SMD water unless another continuum is named, on B3LYP-D4's structures, which a learned potential proposed, and with B3LYP-D4's vibrations. Any CCSD(T) is Psi4 1.11's DLPNO, with MP2's correction to the basis limit and ωB97M-V's solvation. The separate reactants are the cluster alone, and the etchant with its waters, each at 1 mol/L but for water, which is pure. Every method's barrier is along the path whose top is the lowest found by ωB97M-V, though it may start from a minimum beside that path, and every method's highest free energy is on that same path, which needn't be the lowest by the other methods. These calculations missed their check against measurements. ωB97M-V's barriers are 13 kJ/mol (17%) off on average for molecules in water, and order 49 of 53 clearly different pairs rightly, but its differences are about as far off as the measured ones are large. Against films' etch rates it's 27 kJ/mol (30%) off for Si, Ge and their compounds, and 44 (54%) too low for metals' oxides. It orders only 24 of 35 clear pairs of films rightly, and wrongly makes nitride faster than silica in dilute HF, and Ge slower than Si in H₂O₂."], "members": [{"member": "SiH₂(SiH₃)–SiH₃", "ωB97M-V": 107.2, "PBE0-D3(BJ)": 112.5, "r²SCAN-D4": 106.0, "LC-ωPBE-D3(BJ)": 120.9, "CCSD(T)": 122.0, "ωB97M-V in C-PCM": 117.6}, {"member": "SiH₂(GeH₃)–GeH₃", "ωB97M-V": 92.5, "PBE0-D3(BJ)": 101.0, "r²SCAN-D4": 94.3, "LC-ωPBE-D3(BJ)": 114.3, "ωB97M-V in C-PCM": 109.5}, {"member": "GeH₂(SiH₃)–SiH₃", "ωB97M-V": 172.1, "PBE0-D3(BJ)": 173.2, "r²SCAN-D4": 164.9, "LC-ωPBE-D3(BJ)": 180.2, "ωB97M-V in C-PCM": 182.5}, {"member": "GeH₂(GeH₃)–GeH₃", "ωB97M-V": 152.4, "PBE0-D3(BJ)": 158.8, "r²SCAN-D4": 147.5, "LC-ωPBE-D3(BJ)": 163.0, "ωB97M-V in C-PCM": 162.6}], "agreement": {"margin": 4.0, "all methods": {"on_each_member's_sign": {"agree": 4, "disagree": 0}, "on_each_pair's_order": {"agree": 6, "disagree": 0}}, "PBE0-D3(BJ) against ωB97M-V": {"on_each_member's_sign": {"agree": 4, "disagree": 0}, "on_each_pair's_order": {"agree": 6, "disagree": 0}, "mean_difference": 5.32, "mean_absolute_difference_as_percent_of_the_mean_size": 4.1, "mean_absolute_difference_in_changes_between_members_as_percent_of_their_mean_size": 8.2}, "r²SCAN-D4 against ωB97M-V": {"on_each_member's_sign": {"agree": 4, "disagree": 0}, "on_each_pair's_order": {"agree": 6, "disagree": 0}, "mean_difference": -2.88, "mean_absolute_difference_as_percent_of_the_mean_size": 2.9, "mean_absolute_difference_in_changes_between_members_as_percent_of_their_mean_size": 10.8}, "LC-ωPBE-D3(BJ) against ωB97M-V": {"on_each_member's_sign": {"agree": 4, "disagree": 0}, "on_each_pair's_order": {"agree": 6, "disagree": 0}, "mean_difference": 13.5, "mean_absolute_difference_as_percent_of_the_mean_size": 10.3, "mean_absolute_difference_in_changes_between_members_as_percent_of_their_mean_size": 15.6}, "ωB97M-V in C-PCM against ωB97M-V": {"on_each_member's_sign": {"agree": 4, "disagree": 0}, "on_each_pair's_order": {"agree": 6, "disagree": 0}, "mean_difference": 12.0, "mean_absolute_difference_as_percent_of_the_mean_size": 9.2, "mean_absolute_difference_in_changes_between_members_as_percent_of_their_mean_size": 7.2}}}, {"quantity": "the free energy of the whole reaction with the neutral reagent, between separate molecules with no explicit water at 25 °C, in kJ/mol", "methods_and_checks": ["Each cluster is a free molecule, whose name gives the bond that breaks after a dash, or as atoms 1 and 2 of its SMILES, and one step's rate isn't a film's etch rate. The functionals' values are def2-TZVPD single points by PySCF 2.15.1, in SMD water unless another continuum is named, on B3LYP-D4's structures, which a learned potential proposed, and with B3LYP-D4's vibrations. Any CCSD(T) is Psi4 1.11's DLPNO, with MP2's correction to the basis limit and ωB97M-V's solvation. The separate reactants are the cluster alone, and the etchant with its waters, each at 1 mol/L but for water, which is pure.", "Against eight measured equilibria, ωB97M-V's net reactions are 28 kJ/mol (109%) too favourable for the four in which HF replaces a borate's OH, and 6 (47%) off on average for the rest.", "Against the NBS tables (Wagman et al., J. Phys. Chem. Ref. Data 11, Suppl. 2, 1982), ωB97M-V in SMD hydrates a lone HF 14 kJ/mol (43%) too weakly, and a water 4 kJ/mol (16%) too strongly, which by itself makes the side with HF too high."], "members": [{"member": "SiH₂(SiH₃)–SiH₃", "ωB97M-V": -104.9, "PBE0-D3(BJ)": -81.4, "r²SCAN-D4": -97.3, "LC-ωPBE-D3(BJ)": -89.7, "CCSD(T)": -98.3, "ωB97M-V in C-PCM": -106.2}, {"member": "SiH₂(GeH₃)–GeH₃", "ωB97M-V": -91.7, "PBE0-D3(BJ)": -72.5, "r²SCAN-D4": -87.4, "LC-ωPBE-D3(BJ)": -81.4, "CCSD(T)": -86.2, "ωB97M-V in C-PCM": -91.9}, {"member": "GeH₂(SiH₃)–SiH₃", "ωB97M-V": -35.2, "PBE0-D3(BJ)": -17.0, "r²SCAN-D4": -30.0, "LC-ωPBE-D3(BJ)": -25.3, "CCSD(T)": -23.0, "ωB97M-V in C-PCM": -32.1}, {"member": "GeH₂(GeH₃)–GeH₃", "ωB97M-V": -25.9, "PBE0-D3(BJ)": -11.1, "r²SCAN-D4": -23.6, "LC-ωPBE-D3(BJ)": -20.6, "CCSD(T)": -14.6, "ωB97M-V in C-PCM": -20.6}], "agreement": {"margin": 4.0, "all methods": {"on_each_member's_sign": {"agree": 4, "disagree": 0}, "on_each_pair's_order": {"agree": 6, "disagree": 0}}, "PBE0-D3(BJ) against ωB97M-V": {"on_each_member's_sign": {"agree": 4, "disagree": 0}, "on_each_pair's_order": {"agree": 6, "disagree": 0}, "mean_difference": 18.9, "mean_absolute_difference_as_percent_of_the_mean_size": 29.4, "mean_absolute_difference_in_changes_between_members_as_percent_of_their_mean_size": 9.2}, "r²SCAN-D4 against ωB97M-V": {"on_each_member's_sign": {"agree": 4, "disagree": 0}, "on_each_pair's_order": {"agree": 6, "disagree": 0}, "mean_difference": 4.85, "mean_absolute_difference_as_percent_of_the_mean_size": 7.5, "mean_absolute_difference_in_changes_between_members_as_percent_of_their_mean_size": 5.7}, "LC-ωPBE-D3(BJ) against ωB97M-V": {"on_each_member's_sign": {"agree": 4, "disagree": 0}, "on_each_pair's_order": {"agree": 6, "disagree": 0}, "mean_difference": 10.2, "mean_absolute_difference_as_percent_of_the_mean_size": 15.8, "mean_absolute_difference_in_changes_between_members_as_percent_of_their_mean_size": 10.3}, "CCSD(T) against ωB97M-V": {"on_each_member's_sign": {"agree": 4, "disagree": 0}, "on_each_pair's_order": {"agree": 6, "disagree": 0}, "mean_difference": 8.9, "mean_absolute_difference_as_percent_of_the_mean_size": 13.8, "mean_absolute_difference_in_changes_between_members_as_percent_of_their_mean_size": 8.4}, "ωB97M-V in C-PCM against ωB97M-V": {"on_each_member's_sign": {"agree": 4, "disagree": 0}, "on_each_pair's_order": {"agree": 6, "disagree": 0}, "mean_difference": 1.72, "mean_absolute_difference_as_percent_of_the_mean_size": 3.8, "mean_absolute_difference_in_changes_between_members_as_percent_of_their_mean_size": 7.9}}}]}